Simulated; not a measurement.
{"formula": "SnHSe2", "space_group": "Pm", "property": "band gap", "method": {"name": "HSE06, without phonons or spin–orbit coupling, but for the values that name the coupling", "program": "dft", "known_error": "In our tests on 27 semiconductors to which it gave under 1 eV, HSE06 missed the measured gap by 0.2 eV on average."}, "notes": ["The change that spin–orbit coupling makes to the gap is from HSE06 made self-consistent with it.", "Coordinates of k are in the reciprocal axes of the conventional cell."], "caution": "The crystal's structure or ground state is in some doubt; see the notes after the results.", "values": {"band_gap_eV": 0.43, "gap_type": "indirect", "valence_top_at": "zone-boundary point k = (0, 0, 0.5)", "conduction_bottom_at": "Γ", "least_direct_gap_eV": 0.89, "least_direct_gap_at": "zone-boundary point k = (0, 0, 0.5)", "band_gap_with_spin_orbit_eV": 0.41, "least_direct_gap_with_spin_orbit_eV": 0.88}, "structure": {"cell": {"a": 6.721, "b": 4.143, "c": 7.149, "beta": 91.8}, "sites": [["Sn", "1a", 0, 0, 0], ["Sn", "1b", 0.4281, 0.5, 0.8228], ["H", "2c", 0.6122, 0.2456, 0.268], ["Se", "1a", 0.2636, 0, 0.6499], ["Se", "1a", 0.7507, 0, 0.3522], ["Se", "1b", 0.3019, 0.5, 0.1495], ["Se", "1b", 0.7944, 0.5, 0.779]], "relaxed_in": "r²SCAN+rVV10", "starting_structure": "a calculated one from the Alexandria database"}, "ground_state": {"method": "r²SCAN+rVV10", "program": "dft", "energy_above_hull_meV_per_atom": 130, "band_gap_eV": 0.06, "band_gap_with_spin_orbit_eV": 0.05, "magnetic_order": "none"}, "notes_on_the_results": {"notes": ["The remaining notes are on the crystal's structure and ground state.", "The crystal's relaxation moved far from the starting structure."]}, "run_times": {"this_property": ["HSE06 single point with band energies, 3 runs (8 atoms): from 7 s (24 k-points, bands at 1 k-point) to 73 s (105 k-points, bands at 5 k-points) on 16 vCPUs, summing to 1.9 min.", "HSE06+SOC single point with band energies (8 atoms, 24 k-points, bands at 1 k-point): 85 s on 16 vCPUs (Intel Xeon).", "Together these used 53 vCPU-minutes."]}}